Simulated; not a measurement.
{"formula": "K4GeBr6", "space_group": "P4/mnc", "property": "refractive index and optical absorption", "method": {"name": "r²SCAN+rVV10 by independent particles, moved to HSE06's gap, without excitons, local fields, phonons or spin–orbit coupling", "program": "dft", "known_error": "In our tests on 54 crystals with direct gaps over 1.2 eV, it missed the refractive index measured below the gap by 3% on average, while Abbe numbers were about a quarter too high, and absorption near the edge was often only half the measured."}, "notes": ["The onsets share the error of HSE06's gap. In our tests on 31 oxides and halides of Zn, Cd, Ga, In, Ge, Sn or Sb, HSE06's gap was nearly always narrower than the measured one, by 0.55 eV on average.", "The remaining notes are on the crystal's structure and ground state.", "The gap of a halide in r²SCAN+rVV10 is typically 25 to 35% too narrow, by our tests."], "caution": "Some of these results are doubtful; see the notes after them.", "structure": {"cell": {"a": 8.699, "c": 9.18}, "sites": [["K", "8g", 0.1614, 0.6614, 0.25], ["Ge", "2a", 0, 0, 0], ["Br", "4e", 0, 0, 0.3002], ["Br", "8h", 0.1115, 0.3111, 0]], "relaxed_in": "r²SCAN+rVV10", "starting_structure": "a calculated one from the Alexandria database"}, "values": {"refractive_index_at_long_wavelengths": 1.88, "electronic_permittivity": 3.55, "refractive_index_at_589_nm": 1.95, "refractive_index_at_589_nm_by_polarisation": {"across c": 1.94, "along c": 1.98}, "birefringence_at_long_wavelengths": 0.036, "birefringence_at_589_nm": 0.043, "abbe_number": 17, "onset_of_direct_absorption_at_1_per_μm_eV": 4.07, "onset_above_band_gap_eV": 0.12, "onset_of_direct_absorption_at_10_per_μm_eV": 4.1, "direct_absorption_at_589_nm_per_μm": 0, "efficiency_of_an_ideal_solar_cell_0.5_μm_thick_by_direct_absorption_percent": 0.0}, "ground_state": {"method": "r²SCAN+rVV10", "program": "dft", "energy_above_hull_meV_per_atom": 24, "magnetic_order": "none"}, "notes_on_the_results": {"notes": ["Every transition is moved up by 0.59 eV, which makes the least direct gap 4.07 eV, as in HSE06. The band gap in HSE06 is 3.95 eV, and without phonons nothing is absorbed between the two.", "The transition across r²SCAN+rVV10's least direct gap, at R, is weak: its Kane energy 2|p|²/m is 0.67 eV, as a mean over polarisations (0.81 across c and 0.40 along c). Several states lie at each end, and the Kane energy is summed over those at one end. The first transition at that point whose mean Kane energy is 1 eV or more lies 0.11 eV higher. But absorption is strong just above that gap, so the transition across the least direct gap doesn't describe the edge.", "Up to 11 eV, the mean ε₂, smoothed by 0.1 eV, has peaks of 4.5 at 4.6 eV, 6.1 at 5.6 eV and 4.7 at 8.9 eV.", "Spin–orbit coupling, which is left out, narrows the band gap by 0.05 eV, and may move the onsets by as much."]}, "run_times": {"this_property": ["HSE06 single point with band energies (22 atoms, 8 k-points, bands at 4 k-points): 27 s on 16 vCPUs (Intel Xeon).", "r²SCAN+rVV10 single point with independent-particle optics (22 atoms, 36 k-points, 18-point k-mesh for the optics, 213 bands, k·p interpolation between the k-points): 2.0 min on 4 vCPUs (Intel Xeon).", "r²SCAN+rVV10 single point with independent-particle optics (22 atoms, 36 k-points, 1 k-point for the optics, 50 empty bands): 61 s on 4 vCPUs (Intel Xeon).", "Together these used 19 vCPU-minutes."]}}